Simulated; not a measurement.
{"title": "β-hydride elimination, on α-cristobalite SiO₂(101) with 4.9 single silanols per nm²: first Hf(OiPr)₄ monomer binds at O–H and loses OiPr as iPrOH; and in this step the grafted group's OiPr gives a hydrogen to the central atom and leaves", "sort": "β-hydride elimination", "process": "Steps of this sort occur in a precursor's thermal decomposition, as in chemical vapour deposition. These molecules and this surface are one of many combinations that were calculated for comparison, and need not be a working process.", "equation": "O–Hf(OiPr)₃* → O–HfH(OiPr)₂* + Me₂C=O", "notation": "A star marks what is bound to the surface. The atoms before a grafted atom count the surface's hydrogens that its ligands have taken, and it may be bonded to more. OiPr is isopropoxo.", "surface": "α-cristobalite SiO₂(101) with 4.9 single silanols per nm², carrying the product of O–H* + Hf(OiPr)₄ → O–Hf(OiPr)₃* + iPrOH. Its Hf atom is bonded to one O and one OH of the face's own", "molecules": ["Hf(OiPr)₄, tetraisopropoxohafnium"], "series": [{"series": "on α-cristobalite SiO₂(101) with 4.9 single silanols per nm²: first M(OiPr)₄ binds at O–H and loses OiPr as iPrOH; and in this step the grafted group's OiPr gives a hydrogen to the central atom and leaves", "what_changes": "the central atom M", "here": "Hf"}, {"series": "on α-cristobalite SiO₂(101) with 4.9 single silanols per nm²: first HfL₄ binds at O–H and loses L as HL; and in this step the grafted group's L gives a hydrogen to the central atom and leaves", "what_changes": "the ligand L", "here": "OiPr"}], "method": {"slab": "The slab was cut from the bulk crystal, with two sheets of tetrahedra. Its lowest layers are held at the bulk's places, and their cut bonds are capped with H. Its top was annealed with the learned potential PET-MAD-S 1.6, and r²SCAN+rVV10 then chose among several forms. The cell has r²SCAN+rVV10's own lattice constants. For this record DFT relaxed all but the 40 held atoms of the slab's 145 (HfSi₃₂C₉H₃₆O₆₇), in a periodic cell of 12.86 by 12.86 Å at 99° (1.63 nm²) that is 27.5 Å high. Any DFT that went into making the slab beforehand, as for its lattice constants, was done in our DFT code, another plane-wave PAW code.", "dft": "Plane-wave PAW DFT in VASP 6.6.1, with a cutoff of 500 eV, the Γ point alone, Gaussian smearing of 0.01 eV and a dipole correction. Each gas is one molecule in a box, at the same cutoff. The PAW datasets are VASP's C_GW_new, H_GW, Hf_sv_GW, O_GW_new and Si, whose projectors are applied in real space on slabs. Structures were converged on r²SCAN+rVV10's own forces, to 0.03 eV/Å unless a doubt says otherwise, by our optimiser, in which a learned potential only chooses the next point. Each energy is then a single point from a fresh start, with its total moment held at a whole number. Where a closed shell on a slab had orbitals that polarise easily, or a narrow gap, a start with opposed moments was tried too, and a triplet if that won, if the gap was narrow or, in r²SCAN+rVV10, if one atom had filled and empty levels close together. A molecule with a small gap was tried at other total moments. Other methods began from r²SCAN+rVV10's moments, and on a slab kept an open shell's total. The lowest state is given, and that search can miss a lower one. The values in HSE06-D3(BJ), rev-vdW-DF2 and RPBE are such single points on r²SCAN+rVV10's structures, and not those methods' own minima or saddles. RPBE has no dispersion term, so can put a state that dispersion binds, as it does a large adsorbed molecule, far too high. Short launches in RPBE start each run, seed its spins, and print the charges of r²SCAN+rVV10's orbitals, which they then hold still. Their energies and forces, of which VASP can warn, aren't used.", "search": "Paths were searched with the potential PET-MAD (PET-MAD-S 1.6, learned from r²SCAN without spin), with D3(BJ) added. From 3 choices of reacting atoms it relaxed 224 poses with the bonds half made, tried to climb from 39 of them to saddles, and drove the bonds from 20 other starts, and found 17 paths, repeats included. A second learned potential made 166 further searches for saddles. The path that is given began as the second potential's proposal. 6 of the lowest paths were then tried in DFT. The record gives one that runs downhill from the gas if there is one, and otherwise the lowest, preferring those without side reactions. Each saddle has a negative curvature in DFT, and was followed down on both sides. A lower path, or another reaction altogether, may exist.", "zero_point_terms": "They are harmonic, from the vibrations of 17 atoms at and around the reacting bonds, with all the others held. Each is for r²SCAN+rVV10's own states, and needn't suit a method whose value is between others. DFT's are from central differences of 0.03 Å, which soften the turning of an X–H, so that a free H₂'s or HF's reads up to about 200i cm⁻¹. "}, "known_errors": ["This sort of step hasn't been checked against measurements. Where 17 of our saddles' energies from the gas were set against experiments, mostly for small molecules on silicon and metals, r²SCAN+rVV10 was off by 0.38 eV on average (70% of their mean size), and too low in 16. On the same structures the error was 0.30 eV (55%) in rev-vdW-DF2, 0.28 eV (51%) in RPBE. These checks, and any counts of repeated searches, are from calculations in our DFT code, another code. On our DFT code's structures for 81 cases, VASP's barriers and energies differed from that code's by a mean 0.016 eV in r²SCAN+rVV10 (1.4% of their mean size), by 0.009 eV or less in HSE06-D3(BJ) and RPBE (under 1%), and by 0.031 eV in rev-vdW-DF2 (3%). In the 38 quickest of 64 cases that were repeated whole, r²SCAN+rVV10's values differed by a median 0.013 eV (1%). But three of those searches ended with another path or site, and had values up to fourfold, or 1.5 eV, apart.", "In 97 random steps of this kind, searched with one potential, a second search with twice the tries found a path more than 0.1 eV lower, or one with no barrier, in 16, where barriers averaged 0.9 eV. Three slower ones hadn't ended, and neither search can find a mechanism that wasn't among its routes.", "In our DFT code, a finer k-mesh moved barriers and reaction energies by under 0.01 eV on average (under 1%), and by 0.17 eV at most.", "Energies are electronic ones, extrapolated to no smearing, with no zero-point, thermal or entropy terms and no spin–orbit coupling. They hold for this slab and coverage, and the slab's size wasn't varied for this case."], "reacting_bonds": {"site_and_mechanism": "from a CH bonded to two C and one O", "bonds_to_form": ["Hf112–H142"], "bonds_to_break": ["C136–H142"], "bonds_free_to_break_or_stay": ["Hf112–O138"]}, "outcome": "One saddle was found on the path. The path's largest rise is from the surface before the step to the products apart.", "values": [{"quantity": "barrier", "definition": "The energy of the saddle less that of the surface before the step. The path itself starts 0.06 eV above the latter, and no barrier between those two was calculated.", "eV": {"r²SCAN+rVV10": 1.67, "HSE06-D3(BJ)": 1.77, "rev-vdW-DF2": 1.64, "RPBE": 1.81}, "agreement": "The slab's 3 methods with dispersion span 0.13 eV, or 8% of r²SCAN+rVV10's value.", "zero_point_term_to_add_eV": {"r²SCAN+rVV10": -0.17}}, {"quantity": "reverse barrier", "definition": "The energy of the saddle less that of the path's end.", "eV": {"r²SCAN+rVV10": 0.01, "HSE06-D3(BJ)": 0.04, "rev-vdW-DF2": 0.02, "RPBE": 0.1}, "agreement": "The slab's 3 methods with dispersion span 0.03 eV.", "zero_point_term_to_add_eV": {"r²SCAN+rVV10": -0.01}}, {"quantity": "largest rise", "definition": "Each method's own largest rise from one state to a later one, between the reactants and the products, among the states that it calculated. In r²SCAN+rVV10 it's from the surface before the step to the products apart.", "eV": {"r²SCAN+rVV10": 2.77, "HSE06-D3(BJ)": 2.66, "rev-vdW-DF2": 2.59, "RPBE": 1.86}, "agreement": "The slab's 3 methods with dispersion span 0.18 eV, or 6% of r²SCAN+rVV10's value.", "zero_point_term_to_add_eV": {"r²SCAN+rVV10": -0.22}}, {"quantity": "reaction energy", "definition": "The energy of the products apart less that of the surface before the step. It's negative where the step releases energy. The surface after was relaxed from this path's end, and may not be in its lowest form.", "eV": {"r²SCAN+rVV10": 2.77, "HSE06-D3(BJ)": 2.66, "rev-vdW-DF2": 2.59, "RPBE": 1.86}, "agreement": "The slab's 3 methods with dispersion agree on the sign, and span 0.18 eV, or 6% of r²SCAN+rVV10's value. RPBE, without dispersion, has the same sign as r²SCAN+rVV10.", "zero_point_term_to_add_eV": {"r²SCAN+rVV10": -0.22}}, {"quantity": "reaction energy before anything leaves", "definition": "The energy of the path's end less that of the surface before the step.", "eV": {"r²SCAN+rVV10": 1.66, "HSE06-D3(BJ)": 1.73, "rev-vdW-DF2": 1.62, "RPBE": 1.72}, "agreement": "The slab's 3 methods with dispersion agree on the sign, and span 0.11 eV, or 7% of r²SCAN+rVV10's value. RPBE, without dispersion, has the same sign as r²SCAN+rVV10.", "zero_point_term_to_add_eV": {"r²SCAN+rVV10": -0.16}}, {"quantity": "desorption energy of what leaves", "definition": "The energy of the products apart less that of the path's end. It includes the surface's relaxation afterwards, and no barrier to it was searched for.", "eV": {"r²SCAN+rVV10": 1.11, "HSE06-D3(BJ)": 0.93, "rev-vdW-DF2": 0.97, "RPBE": 0.14}, "agreement": "The slab's 3 methods with dispersion agree on the sign, and span 0.18 eV, or 16% of r²SCAN+rVV10's value. RPBE, without dispersion, has the same sign as r²SCAN+rVV10.", "zero_point_term_to_add_eV": {"r²SCAN+rVV10": -0.06}}], "rate_constants": {"about": "log₁₀ of rates in s⁻¹ over one saddle at one site, by harmonic transition-state theory. Each takes its method's energies, and r²SCAN+rVV10's quantum vibrations of the atoms that the zero-point terms cover, with those under 50 cm⁻¹ raised to that. The spread is that of the methods with dispersion. It isn't the whole error, since tunnelling, other paths, anharmonic motion and the other atoms' entropy are left out. None is given where a barrier is too low for the theory, or from a molecule that the method binds by under 3kT. They haven't been checked against measurements, and aren't rates of growth or etching.", "tables": [{"of": "From the surface before the step over the saddle. The products lie above this saddle, so the whole step can be far slower.", "rates": [{"celsius": 100, "log10_per_second": {"r²SCAN+rVV10": -7.5, "HSE06-D3(BJ)": -8.9, "rev-vdW-DF2": -7.1, "RPBE": -9.4}, "spread_in_decades": 1.8}, {"celsius": 200, "log10_per_second": {"r²SCAN+rVV10": -3.1, "HSE06-D3(BJ)": -4.2, "rev-vdW-DF2": -2.8, "RPBE": -4.6}, "spread_in_decades": 1.4}, {"celsius": 300, "log10_per_second": {"r²SCAN+rVV10": -0.3, "HSE06-D3(BJ)": -1.2, "rev-vdW-DF2": 0.0, "RPBE": -1.5}, "spread_in_decades": 1.2}, {"celsius": 400, "log10_per_second": {"r²SCAN+rVV10": 1.8, "HSE06-D3(BJ)": 1.0, "rev-vdW-DF2": 2.0, "RPBE": 0.7}, "spread_in_decades": 1.0}]}, {"of": "Backwards from the path's end over the saddle. The molecule can desorb instead, so this doesn't rank gases by how readily they react.", "rates": [{"celsius": 100, "log10_per_second": {"r²SCAN+rVV10": null, "HSE06-D3(BJ)": 11.7, "rev-vdW-DF2": null, "RPBE": null}}, {"celsius": 200, "log10_per_second": {"r²SCAN+rVV10": null, "HSE06-D3(BJ)": 11.8, "rev-vdW-DF2": null, "RPBE": null}}, {"celsius": 300, "log10_per_second": {"r²SCAN+rVV10": null, "HSE06-D3(BJ)": 11.9, "rev-vdW-DF2": null, "RPBE": null}}, {"celsius": 400, "log10_per_second": {"r²SCAN+rVV10": null, "HSE06-D3(BJ)": 11.9, "rev-vdW-DF2": null, "RPBE": null}}]}]}, "notes": ["A separate search over sites and conformers found no product of this equation alone that lies more than 0.05 eV below this path's.", "HSE06-D3(BJ)'s exact exchange is on VASP's coarser grid (PRECFOCK = Fast). "], "states": {"about": "All of these are r²SCAN+rVV10's, unless a key names another method. An atom's number is its place in the cell, and a bonded neighbour is any atom within about 1.3 times the sum of the covalent radii, which at a saddle can be a mere contact. Energies count from the surface before the step, with any arriving gas far away. An imaginary wavenumber is from DFT's curvature along a direction that the optimiser's model gave, so its size is roughly a lower limit. Stiff vibrations are the harmonic ones above 1300 cm⁻¹, of the atoms around the reacting bonds alone. A slab's gap and edges are those of the whole thin slab at its k-points, surface states and underside included, so they aren't the material's own. Where a molecule has no bound empty level, its LUMO is a state of its box. The dipole is the whole cell's, and is positive where its positive end is on top. Bader's charges are from VASP's smooth valence density, in basins that critic2 found, and in tests lay up to 0.23 e from those of our DFT code (about 6% of Si's, and 10% of H's). ", "in_order": [{"state": "the surface before the step", "is": "a minimum", "energy_eV": 0.0, "lengths_Å": {"Hf112–H142": 3.31, "C136–H142": 1.1, "Hf112–O138": 1.96}, "bonded_neighbours_Å": {"Hf112": "O116 1.91, O138 1.96, O98 1.97, O127 1.99, O104 2.43", "C136": "H142 1.10, O138 1.43, C135 1.52, C137 1.52", "O138": "C136 1.43, Hf112 1.96", "H142": "C136 1.10"}, "bader_charges_e": {"Hf112": 2.59, "C136": 0.56, "O138": -1.21, "H142": -0.01}, "gap_eV": {"r²SCAN+rVV10": 5.17, "HSE06-D3(BJ)": 6.14}, "band_edges_from_the_vacuum_eV": {"r²SCAN+rVV10": {"highest_filled": -6.5, "lowest_empty": -1.33}, "HSE06-D3(BJ)": {"highest_filled": -7.28, "lowest_empty": -1.14}}, "dipole_e_Å": 0.17}, {"state": "the path's start", "is": "a minimum", "energy_eV": 0.06, "lengths_Å": {"Hf112–H142": 3.88, "C136–H142": 1.1, "Hf112–O138": 2.0}}, {"state": "the saddle", "is": "a saddle", "energy_eV": 1.67, "lengths_Å": {"Hf112–H142": 1.98, "C136–H142": 2.23, "Hf112–O138": 2.21}, "angles_deg": {"C136–H142–Hf112": 87, "O138–Hf112–H142": 74}, "bonded_neighbours_Å": {"Hf112": "O116 1.92, O98 1.97, O127 1.99, O138 2.21, O104 2.45, H142 1.98", "C136": "O138 1.25, C137 1.49, C135 1.49", "O138": "C136 1.25, Hf112 2.21", "H142": "Hf112 1.98"}, "bader_charges_e": {"Hf112": 2.56, "C136": 0.9, "O138": -1.25, "H142": -0.55}, "gap_eV": {"r²SCAN+rVV10": 3.62, "HSE06-D3(BJ)": 4.76}, "dipole_e_Å": 0.56}, {"state": "the path's end", "is": "a minimum", "energy_eV": 1.66, "lengths_Å": {"Hf112–H142": 1.96, "C136–H142": 2.64, "Hf112–O138": 2.25}, "bonded_neighbours_Å": {"Hf112": "O116 1.92, O98 1.96, O127 1.99, O138 2.25, O104 2.46, H142 1.96", "C136": "O138 1.24, C137 1.49, C135 1.49", "O138": "C136 1.24, Hf112 2.25", "H142": "Hf112 1.96"}, "bader_charges_e": {"Hf112": 2.55, "C136": 0.95, "O138": -1.24, "H142": -0.58}, "gap_eV": {"r²SCAN+rVV10": 3.32, "HSE06-D3(BJ)": 4.46}, "dipole_e_Å": 0.7}, {"state": "the surface after the step", "is": "a minimum", "lengths_Å": {"Hf112–H142": 1.88}, "stiff_vibrations_per_cm": [1600, 3688], "bonded_neighbours_Å": {"Hf112": "H142 1.88, O116 1.90, O98 1.95, O127 1.97, O104 2.42", "H142": "Hf112 1.88"}, "bader_charges_e": {"Hf112": 2.48, "H142": -0.58}, "gap_eV": {"r²SCAN+rVV10": 5.26, "HSE06-D3(BJ)": 6.16}, "band_edges_from_the_vacuum_eV": {"r²SCAN+rVV10": {"highest_filled": -6.6, "lowest_empty": -1.34}, "HSE06-D3(BJ)": {"highest_filled": -7.32, "lowest_empty": -1.16}}, "dipole_e_Å": 0.13}, {"state": "the leaving gas", "is": "a molecule of C₃H₆O", "bonded_neighbours_Å": {"C136": "O138 1.21, C137 1.51, C135 1.51", "O138": "C136 1.21"}, "bader_charges_e": {"C136": 1.06, "O138": -1.17}, "homo_lumo_gap_eV": {"r²SCAN+rVV10": 4.6, "HSE06-D3(BJ)": 5.99}}]}, "structures": {"about": "Positions in Å of the reacting groups and the atoms that hold them, with the vacuum along +z. The slab is periodic in its plane, so two bonded atoms may be printed a cell apart. The minima and saddles are r²SCAN+rVV10's.", "the path's start": "O98 1.60 11.24 13.70; O104 4.68 11.67 14.21; Hf112 2.55 11.33 15.40; O116 1.06 10.89 16.51; O127 2.79 13.25 15.77; C135 3.45 9.27 18.12; C136 4.22 8.96 16.85; C137 5.72 9.13 17.03; O138 3.79 9.82 15.79; H139 2.37 9.16 17.97; H140 3.65 10.30 18.45; H141 3.76 8.59 18.93; H142 4.01 7.93 16.54; H143 6.25 8.91 16.10; H144 6.09 8.45 17.80; H145 5.94 10.16 17.34", "the saddle": "O98 1.62 11.26 13.72; O104 4.71 11.56 14.18; Hf112 2.61 11.32 15.42; O116 1.15 10.72 16.50; O127 2.75 13.29 15.66; C135 3.81 8.86 17.79; C136 4.54 9.95 17.08; C137 5.93 9.68 16.63; O138 4.08 11.12 17.06; H139 2.74 9.07 17.82; H140 4.19 8.84 18.82; H141 4.01 7.89 17.34; H142 3.43 9.54 15.19; H143 6.40 10.58 16.22; H144 5.96 8.87 15.90; H145 6.51 9.33 17.49", "the path's end": "O98 1.56 11.27 13.71; O104 4.71 11.50 14.15; Hf112 2.59 11.24 15.38; O116 1.17 10.66 16.52; O127 2.79 13.20 15.66; C135 4.04 8.72 17.74; C136 4.77 9.88 17.15; C137 6.22 9.73 16.84; O138 4.20 10.95 16.93; H139 2.97 8.90 17.75; H140 4.41 8.56 18.76; H141 4.28 7.82 17.17; H142 3.31 9.46 15.00; H143 6.69 10.69 16.67; H144 6.28 9.13 15.91; H145 6.74 9.15 17.60"}, "run_times": ["search for the lowest product with the learned potential PET-MAD and D3(BJ), 2 runs (145 to 157 atoms): 956 to 976 s each on 16 vCPUs (AMD EPYC).", "first guesses at the step's saddles with the learned potential PET-MAD and D3(BJ), 2 runs (145 to 157 atoms): 574 to 870 s each on 16 vCPUs (AMD EPYC, Intel Xeon).", "relaxations with a learned potential, and not DFT, 2 runs (135 to 145 atoms): 16 to 83 s each on one shared H100.", "checks of the proposed structures with the learned potential PET-MAD and D3(BJ), 3 runs (145 to 157 atoms): 104 to 489 s each on 8 vCPUs (AMD EPYC, Intel Xeon).", "r²SCAN+rVV10 relaxation in VASP, with the learned potential PET-MAD choosing the steps (112 atoms): 765 s on 16 vCPUs (AMD EPYC).", "r²SCAN+rVV10 single point in VASP, after a rough start in RPBE, 15 runs (112 to 145 atoms): 283 to 2,631 s each on 32 vCPUs (AMD EPYC, Intel Xeon).", "r²SCAN+rVV10 relaxation of a molecule in VASP, with the learned potential PET-MAD choosing the steps, 3 runs (10 to 45 atoms): 128 to 15,096 s each on 8 vCPUs (AMD EPYC, Intel Xeon).", "r²SCAN+rVV10 single point of a molecule in VASP, after a rough start in RPBE, 2 runs (10 to 45 atoms): 111 to 681 s each on 8 vCPUs (Intel Xeon).", "r²SCAN+rVV10 relaxation in VASP, with the learned potential PET-MAD choosing the steps, 11 runs (135 to 145 atoms): 412 to 1,426 s each on 32 vCPUs (AMD EPYC, Intel Xeon).", "search for the step's paths with the learned potential PET-MAD and D3(BJ) (145 atoms): 5,236 s on 16 vCPUs (AMD EPYC).", "searches for saddles and their ends with a learned potential, and not DFT, 3 runs (145 atoms): 13 to 52 s each on one shared H100.", "turning groups about their bonds, with no energies: 3 s on 4 vCPUs (AMD EPYC).", "r²SCAN+rVV10 search for saddles and their ends in VASP, with the learned potential PET-MAD choosing the steps (145 atoms): 10,962 s on 32 vCPUs (AMD EPYC).", "rev-vdW-DF2 single point of a molecule in VASP, after a rough start in RPBE (10 atoms): 67 s on 8 vCPUs (Intel Xeon).", "RPBE single point of a molecule in VASP, after a rough start in RPBE (10 atoms): 36 s on 8 vCPUs (Intel Xeon).", "HSE06-D3(BJ) single point of a molecule in VASP, after a rough start in RPBE (10 atoms): 53 s on 8 vCPUs (Intel Xeon).", "rev-vdW-DF2 single point in VASP, after a rough start in RPBE, 4 runs (135 to 145 atoms): 560 to 1,111 s each on 16 vCPUs (AMD EPYC, Intel Xeon).", "RPBE single point in VASP, after a rough start in RPBE, 4 runs (135 to 145 atoms): 434 to 692 s each on 16 vCPUs (AMD EPYC, Intel Xeon).", "HSE06-D3(BJ) single point in VASP, after a rough start in RPBE, 4 runs (135 to 145 atoms): 2,069 to 2,722 s each on 32 vCPUs (AMD EPYC, Intel Xeon).", "r²SCAN+rVV10 force constants by finite differences in VASP, 4 runs (135 to 145 atoms): 4,888 to 14,401 s each on 32 vCPUs (AMD EPYC, Intel Xeon).", "r²SCAN+rVV10 force constants by finite differences in VASP (10 atoms): 3,066 s on 8 vCPUs (AMD EPYC)."]}